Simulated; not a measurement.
{"formula": "SrSn2Te3", "space_group": "Immm", "property": "large polarons", "method": {"name": "r²SCAN+rVV10, by Fröhlich's model and Feynman's solution of it, from the band masses, the Born charges and the vibrations at Γ, with the response to a field in r²SCAN", "program": "dft", "known_error": "In our tests on six simple semiconductors and halides, the electrons' coupling lay within 20% of the value that follows from measurements in five (listed by Devreese, arXiv:cond-mat/0004497) and was half of it in CuCl (whose measured phonon we took from memory), and holes, edges of d or f bands and compounds of Pb, Bi or Po weren't tested."}, "notes": ["The values leave out spin–orbit coupling.", "The remaining notes are on the crystal's structure and ground state.", "Without spin–orbit coupling, a narrow gap in r²SCAN+rVV10 of a compound of Sb, Te, Hg or Tl can be too wide as well as too narrow.", "With spin–orbit coupling a gap in r²SCAN+rVV10 is usually too narrow, so it needn't be nearer the real one than the gap without."], "caution": "Some of these results are doubtful; see the notes after them.", "structure": {"cell": {"a": 4.565, "b": 6.447, "c": 13.784}, "sites": [["Sr", "2a", 0, 0, 0], ["Sn", "4i", 0, 0, 0.3347], ["Te", "2d", 0.5, 0, 0.5], ["Te", "4j", 0.5, 0, 0.1741]], "relaxed_in": "r²SCAN+rVV10", "starting_structure": "a calculated one from the Alexandria database"}, "values": {"electron_frohlich_coupling": null, "electron_polaron_binding_meV": null, "electron_polaron_mass_m_e": null, "hole_frohlich_coupling": null, "hole_polaron_binding_meV": null, "hole_polaron_mass_m_e": null, "mean_longitudinal_polar_phonon_meV": null}, "ground_state": {"method": "r²SCAN+rVV10", "program": "dft", "energy_above_hull_meV_per_atom": 41, "magnetic_order": "none"}, "notes_on_the_results": {"notes": ["A vibration at Γ is imaginary, at 41i cm⁻¹, so the crystal would distort. That vibration's kinetic energy is 51% Te and 49% Sn. The model can't be solved with that vibration. ε∞, which doesn't depend on the vibrations, is 19.50."]}, "run_times": {"this_property": ["r²SCAN+rVV10 finite-difference Γ-point phonons with their ground state (6 atoms, 135 k-points): 49 s on 16 vCPUs (Intel Xeon).", "r²SCAN DFPT permittivity and Born charges with their ground state (6 atoms, 135 k-points, 1,080-point k-mesh for the density and further k-points of its own for the field's response): 3.8 min on 16 vCPUs (AMD EPYC).", "r²SCAN+rVV10 single point with band energies, 6 runs (6 atoms, 135 k-points): from 12 s (bands at 25 k-points) to 44 s (bands at 98 k-points) on 4 vCPUs (Intel Xeon), summing to 2.3 min.", "Together these used 83 vCPU-minutes."]}}